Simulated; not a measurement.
{"material": "amorphous SiO₂/largely crystalline HfO₂ with an oxide layer of 75% B and 25% Ag", "family": "dipole layers between amorphous silica and largely crystalline hafnia", "design": {"dopant": "Ag", "codopant": "B", "share": 75}, "added_cations_1e14_per_cm2": {"Ag": 1.81, "B": 5.44}, "method": "Learned potentials made this structure. NEP89 quenched the two films, and PET-MAD relaxed them, and then, with every mass set to 25 u, melted the middle of the stack at 5000 K, held it at 3200 K for 4.5 ps, cooled it to 1400 K in 9 ps and then to 100 K, and relaxed it. r²SCAN at 500 eV (PAW, Γ point, dipole correction) then relaxed it for up to 12 steps, towards 0.12 eV/Å. Atoms tagged 0 stayed where the potentials put them, and those tagged 2 moved as one body. The undoped stacks' and crystalline oxides' values were calculated beforehand in the DFT code, with the same PAW files. A threshold shift is the vacuum step of a blank, which is the same stack with a layer of HfO₂, less this stack's.", "check_against_measurements": "This method missed its check: for six elements, differences between mean shifts were 0.32 V off, where 0.25 was allowed and predicting no change gives 0.44. That supports a large change's direction, and not its size. The other quantities are unchecked. No measured shift was compared for Ag. No measured shift was compared for B.", "limits": "There is no silicon channel, gate metal or fixed charge, and the layer was put at the interface by hand. The potentials have no explicit long-range electrostatics. PET-MAD's energies favour large dipoles more than r²SCAN's do, so it probably exaggerates differences between layers. The slab's free faces can set its gap. The melt's height is fixed by an assumed volume for each oxide, which the added thickness mostly repeats.", "note": "This is one small glass. Its step scatters from glass to glass by 0.6 to 1.2 V, depending on the layer, so only the mean of many is a prediction. A state's shares are as the DFT code divides it among the atoms, and another division would give other shares.", "zero_of_the_shifts": "The blank only adds HfO₂ to HfO₂, which should shift nothing, yet its vacuum step lies 0.26 ± 0.05 V from that of the stack with no layer, for an unknown cause. So the zero of these shifts is unsure by about that much, and those from the blank were mostly more negative than the measured ones.", "threshold_shift_of_all_cells_V": {"mean": -0.613, "standard_error": 0.095, "cells": 127, "mean_from_the_stack_with_no_layer": -0.352}, "r2SCAN": {"vacuum_step_hafnia_less_silica_eV": -0.302, "slab_gap_eV": 3.51, "highest_filled_state_shares": {"O": 0.4, "Si": 0.0, "Hf": 0.02, "B": 0.01, "Ag": 0.56}, "lowest_empty_state_shares": {"O": 0.46, "Si": 0.05, "Hf": 0.1, "B": 0.02, "Ag": 0.37}, "threshold_shift_V": -0.964, "largest_force_left_eV_per_angstrom": 0.082, "dopants": {"Ag": {"effective_coordination_number": 2.97, "oxygen_bond_angstrom": 2.302, "share_of_its_oxygens_on_Si": 0.17, "share_of_its_oxygens_on_Hf": 0.83}, "B": {"effective_coordination_number": 3.13, "oxygen_bond_angstrom": 1.398, "share_of_its_oxygens_on_Si": 0.24, "share_of_its_oxygens_on_Hf": 0.65}}, "Si_O_Si_bridges": 45, "oxygens_on_one_Si": 6, "O_O_bonds": 0}, "structure_from_the_learned_potentials": {"cell_angstrom": [10.5, 10.5, 29.0], "elements": "O O Si O O O O O O Si Si O Si Si Si O O O Si O O O Si O O O Si Si O O Si O O O Si O Si O O Si O O O O O Si O Si O Si Si O O Si Si Si O O O O O Si O O O O Si Si O O O O Hf O O Hf Hf O O Hf O O O Hf O O O O O O O O O Hf O O O Hf Hf O O Hf O Hf O O Hf O Hf O Hf O O O Hf O Hf Hf O O O O O Hf Hf O Hf Hf Hf Hf O O O O O O Hf O O O O Hf O O B O B Ag O O O O O O B Ag B B O O O B", "tags": "011110111000001011111011111000010110111000100010011000110110111011010101211221211111222112112222112221111222212121111222221121121111112211222222111111111111111111", "positions_angstrom": [[4.499, 5.243, 8.302], [1.699, 2.12, 10.025], [4.869, 2.82, 13.773], [6.043, 9.363, 16.242], [4.24, 8.728, 12.148], [5.368, 9.921, 8.132], [9.631, 4.611, 13.727], [8.616, 0.424, 10.261], [0.347, 6.272, 10.244], [0.792, 3.009, 8.953], [7.914, 2.068, 6.678], [8.447, 5.785, 8.812], [2.76, 0.124, 5.938], [0.438, 2.083, 6.168], [9.217, 6.504, 10.065], [2.792, 8.955, 5.524], [2.231, 5.64, 12.179], [9.057, 8.152, 9.924], [1.179, 6.704, 11.594], [8.637, 5.86, 11.454], [0.446, 10.07, 10.363], [0.823, 3.657, 5.783], [5.238, 7.449, 12.029], [5.982, 1.275, 10.103], [9.036, 9.246, 12.27], [7.878, 2.639, 11.409], [1.153, 0.925, 11.022], [3.788, 9.513, 8.326], [1.086, 4.467, 8.234], [6.609, 2.054, 5.673], [2.963, 7.455, 6.355], [4.964, 6.416, 10.775], [4.731, 3.863, 6.048], [5.512, 2.288, 12.389], [4.779, 5.005, 9.917], [4.02, 1.155, 5.519], [3.039, 4.269, 12.161], [1.915, 8.089, 11.321], [6.724, 8.068, 11.888], [8.201, 5.135, 7.355], [9.337, 1.757, 5.925], [6.716, 5.608, 6.786], [10.356, 1.582, 11.799], [8.079, 3.522, 7.382], [2.84, 0.066, 7.557], [6.01, 0.874, 8.548], [6.016, 3.982, 10.227], [5.057, 2.26, 6.206], [9.622, 5.495, 6.584], [9.14, 1.917, 10.744], [6.309, 2.577, 11.016], [3.342, 8.028, 7.832], [1.396, 0.926, 5.478], [5.08, 5.308, 6.773], [2.971, 9.291, 11.337], [9.28, 5.987, 12.977], [7.493, 1.018, 7.869], [2.335, 0.204, 11.909], [4.223, 4.255, 13.3], [1.676, 6.366, 6.372], [3.545, 4.19, 10.617], [7.815, 8.427, 13.041], [9.805, 2.964, 9.671], [4.261, 6.503, 5.975], [3.475, 9.661, 9.875], [0.128, 6.882, 12.794], [0.707, 5.04, 6.722], [9.412, 9.556, 10.68], [0.707, 1.94, 7.75], [2.122, 3.014, 12.63], [5.08, 1.998, 7.819], [7.174, 9.356, 14.184], [9.031, 4.761, 21.983], [5.51, 10.358, 19.772], [3.545, 1.882, 14.181], [3.78, 2.174, 23.089], [7.28, 2.175, 23.091], [0.36, 10.441, 17.885], [5.528, 6.124, 23.464], [2.038, 9.073, 18.338], [8.803, 1.875, 15.188], [5.534, 7.39, 19.551], [9.208, 7.733, 19.732], [9.231, 9.074, 18.07], [0.276, 8.898, 21.707], [9.032, 3.319, 23.513], [3.779, 8.897, 21.704], [3.311, 5.535, 17.416], [6.575, 3.439, 18.124], [3.783, 6.175, 21.505], [5.867, 2.781, 15.024], [8.51, 9.287, 16.137], [7.274, 8.896, 21.706], [9.024, 10.01, 21.99], [7.277, 6.177, 21.505], [9.025, 0.875, 23.463], [1.316, 3.43, 16.209], [0.246, 6.417, 19.425], [5.527, 10.013, 21.993], [7.284, 3.647, 21.697], [2.028, 3.316, 23.507], [0.139, 1.193, 19.446], [4.06, 3.115, 18.279], [2.079, 3.904, 17.943], [9.04, 5.213, 19.994], [0.28, 6.178, 21.504], [5.532, 4.763, 21.982], [5.528, 0.878, 23.47], [0.276, 7.42, 23.093], [8.93, 10.387, 19.743], [3.778, 7.421, 23.093], [2.07, 10.33, 19.914], [9.023, 8.565, 23.518], [8.434, 5.956, 17.648], [7.339, 2.614, 16.41], [2.053, 7.582, 19.73], [7.56, 6.587, 19.391], [0.278, 2.174, 23.087], [2.027, 6.121, 23.46], [3.782, 3.645, 21.695], [2.028, 0.875, 23.46], [0.275, 0.926, 21.504], [3.237, 6.519, 15.106], [7.36, 1.576, 19.439], [7.274, 7.421, 23.094], [2.055, 5.029, 19.747], [10.281, 3.152, 14.969], [2.027, 10.008, 21.988], [5.464, 9.049, 18.222], [3.77, 6.433, 19.364], [5.157, 6.74, 13.484], [9.005, 3.948, 16.525], [9.143, 2.433, 19.27], [0.146, 5.027, 17.89], [3.785, 0.926, 21.506], [2.027, 8.564, 23.516], [3.767, 1.315, 19.397], [1.833, 2.264, 19.098], [7.275, 0.927, 21.507], [0.28, 3.646, 21.693], [5.525, 8.568, 23.522], [2.031, 4.76, 21.982], [9.028, 6.123, 23.462], [5.53, 3.321, 23.508], [9.333, 4.989, 17.384], [3.74, 7.994, 17.886], [5.363, 3.544, 18.954], [4.402, 0.424, 15.718], [8.298, 7.035, 13.745], [3.676, 0.021, 17.852], [5.511, 2.404, 19.906], [5.273, 4.827, 19.667], [7.242, 0.984, 17.553], [7.343, 8.362, 18.281], [4.574, 6.437, 14.645], [9.883, 10.397, 14.508], [3.842, 5.99, 16.256], [7.251, 9.316, 15.589], [0.4, 7.894, 17.835], [5.178, 5.94, 15.823], [1.11, 1.676, 14.264], [2.239, 2.13, 13.712]]}, "structure_after_r2SCAN": {"cell_angstrom": [10.5, 10.5, 29.0], "elements": "O O Si O O O O O O Si Si O Si Si Si O O O Si O O O Si O O O Si Si O O Si O O O Si O Si O O Si O O O O O Si O Si O Si Si O O Si Si Si O O O O O Si O O O O Si Si O O O O Hf O O Hf Hf O O Hf O O O Hf O O O O O O O O O Hf O O O Hf Hf O O Hf O Hf O O Hf O Hf O Hf O O O Hf O Hf Hf O O O O O Hf Hf O Hf Hf Hf Hf O O O O O O Hf O O O O Hf O O B O B Ag O O O O O O B Ag B B O O O B", "tags": "011110111000001011111011111000010110111000100010011000110110111011010101211221211111222112112222112221111222212121111222221121121111112211222222111111111111111111", "positions_angstrom": [[4.499, 5.243, 8.302], [1.718, 2.177, 10.025], [4.74, 3.018, 13.673], [5.854, 9.761, 15.92], [4.112, 8.699, 12.156], [5.368, 9.921, 8.132], [9.396, 4.857, 13.559], [8.596, 0.537, 10.128], [0.274, 6.344, 10.217], [0.792, 3.009, 8.953], [7.914, 2.068, 6.678], [8.447, 5.785, 8.812], [2.76, 0.124, 5.938], [0.438, 2.083, 6.168], [9.17, 6.638, 9.987], [2.792, 8.955, 5.524], [2.218, 5.906, 12.12], [9.068, 8.272, 9.719], [1.084, 6.869, 11.542], [8.488, 6.15, 11.375], [0.425, 10.195, 10.198], [0.823, 3.657, 5.783], [5.243, 7.552, 11.916], [5.963, 1.29, 10.099], [9.009, 9.381, 12.075], [7.833, 2.681, 11.382], [1.118, 0.974, 10.97], [3.788, 9.513, 8.326], [1.086, 4.467, 8.234], [6.609, 2.054, 5.673], [2.963, 7.455, 6.355], [4.966, 6.491, 10.694], [4.731, 3.863, 6.048], [5.416, 2.365, 12.358], [4.736, 5.055, 9.91], [4.02, 1.155, 5.519], [2.922, 4.487, 12.097], [1.77, 8.255, 11.194], [6.642, 8.324, 11.676], [8.201, 5.135, 7.355], [9.337, 1.757, 5.925], [6.716, 5.608, 6.786], [10.323, 1.617, 11.754], [8.079, 3.522, 7.382], [2.84, 0.066, 7.557], [6.01, 0.874, 8.548], [5.936, 4.002, 10.228], [5.057, 2.26, 6.206], [9.622, 5.495, 6.584], [9.108, 1.987, 10.709], [6.257, 2.606, 11.007], [3.342, 8.028, 7.832], [1.396, 0.926, 5.478], [5.08, 5.308, 6.773], [2.916, 9.355, 11.313], [9.124, 6.276, 12.889], [7.493, 1.018, 7.869], [2.285, 0.272, 11.874], [4.15, 4.452, 13.165], [1.676, 6.366, 6.372], [3.43, 4.329, 10.564], [7.722, 8.71, 12.842], [9.804, 3.026, 9.655], [4.261, 6.503, 5.975], [3.505, 9.698, 9.875], [0.038, 7.064, 12.736], [0.707, 5.04, 6.722], [9.395, 9.668, 10.503], [0.707, 1.94, 7.75], [1.902, 3.336, 12.617], [5.08, 1.998, 7.819], [7.035, 9.72, 13.882], [8.79, 5.426, 21.706], [5.3, 11.012, 19.504], [3.371, 2.146, 14.062], [3.538, 2.839, 22.811], [7.038, 2.84, 22.813], [0.105, 11.077, 17.603], [5.287, 6.788, 23.186], [1.809, 9.72, 18.059], [8.667, 2.239, 15.124], [5.279, 8.065, 19.301], [8.955, 8.327, 19.438], [8.974, 9.684, 17.845], [0.034, 9.563, 21.43], [8.791, 3.984, 23.235], [3.538, 9.562, 21.426], [3.086, 6.169, 17.159], [6.356, 3.918, 17.905], [3.542, 6.84, 21.227], [5.718, 3.08, 14.918], [8.308, 9.753, 15.867], [7.032, 9.561, 21.428], [8.782, 10.675, 21.713], [7.036, 6.842, 21.227], [8.783, 1.54, 23.185], [1.189, 3.993, 15.954], [0.01, 7.048, 19.141], [5.286, 10.678, 21.716], [7.042, 4.312, 21.419], [1.787, 3.982, 23.229], [-0.124, 1.827, 19.163], [3.831, 3.758, 18.039], [1.869, 4.533, 17.704], [8.809, 5.832, 19.708], [0.038, 6.843, 21.226], [5.29, 5.428, 21.704], [5.287, 1.543, 23.192], [0.035, 8.085, 22.816], [8.715, 10.993, 19.51], [3.536, 8.086, 22.816], [1.833, 10.979, 19.625], [8.782, 9.23, 23.24], [8.185, 6.482, 17.354], [7.193, 3.035, 16.257], [1.825, 8.239, 19.443], [7.297, 7.146, 19.088], [0.036, 2.839, 22.809], [1.786, 6.786, 23.182], [3.54, 4.31, 21.417], [1.786, 1.54, 23.182], [0.034, 1.591, 21.226], [3.332, 7.007, 14.808], [7.052, 2.174, 19.213], [7.033, 8.086, 22.817], [1.824, 5.687, 19.478], [10.114, 3.529, 14.857], [1.786, 10.674, 21.71], [5.263, 9.689, 17.958], [3.538, 7.1, 19.091], [5.37, 6.82, 13.358], [8.828, 4.438, 16.308], [8.855, 3.012, 18.903], [-0.072, 5.628, 17.618], [3.544, 1.591, 21.228], [1.786, 9.229, 23.238], [3.514, 1.949, 19.121], [1.577, 2.906, 18.84], [7.034, 1.592, 21.229], [0.038, 4.312, 21.415], [5.283, 9.233, 23.244], [1.79, 5.426, 21.704], [8.786, 6.788, 23.184], [5.289, 3.986, 23.23], [9.115, 5.53, 17.124], [3.522, 8.637, 17.587], [5.136, 4.151, 18.72], [4.133, 0.422, 15.238], [8.18, 7.362, 13.64], [3.465, 0.657, 17.578], [5.23, 3.056, 19.718], [5.109, 5.482, 19.353], [6.98, 1.39, 17.371], [7.106, 8.927, 18.01], [4.68, 6.722, 14.497], [9.886, 10.736, 14.55], [3.763, 6.496, 16.045], [7.071, 9.736, 15.288], [0.162, 8.526, 17.567], [5.125, 6.27, 15.751], [0.954, 1.946, 14.252], [2.052, 2.433, 13.676]]}, "run_times": ["melt and quench of 2 cells with the learned potential PET-MAD, 64 runs (162 atoms): 2,825 to 5,617 s each on 4 vCPUs (AMD EPYC, Intel Xeon).", "r²SCAN relaxation, 127 runs (162 atoms): 125 to 1,172 s each on 16 vCPUs (AMD EPYC, Intel Xeon).", "HSE06 single point, 4 runs (162 atoms): 470 to 717 s each on 16 vCPUs (AMD EPYC, Intel Xeon)."]}